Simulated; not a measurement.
{"formula": "AgPdV2S4", "space_group": "P-3m1", "property": "magnetocrystalline anisotropy and orbital moments", "method": {"name": "r²SCAN with spin–orbit coupling, in the projected form, by second variation, summed by tetrahedra", "program": "dft", "known_error": "On 20 ferromagnetic metals in our tests, given their measured structures and orders, it had the measured easy direction for 16 and the anisotropy constant within a factor of two for 10, but another order can reverse its sign. r²SCAN has no unique form for spins that can tilt. On 60 random magnets with small cells, in the DFT code but with smearing, older PAW data and coarser k-meshes, the spin–orbit part in its multicollinear form, which we trust less, differed from the projected form's by a median of 21%, and had the other sign for 6. In the projected form, second variation came within 10% of self-consistent runs for 56 of the 58 of those that had both."}, "notes": ["The anisotropy is for 0 K, and includes the dipolar energy. We haven't tested the orbital moments against measurements.", "The remaining notes are on the crystal's structure and ground state.", "Without a U, r²SCAN can turn an insulating sulfide or selenide with moments into a metal, as r²SCAN did GaV₄S₈ in our tests, though most such metals had no gap in HSE06 either.", "r²SCAN can give a metal moments that are too large, or that the real one lacks, and can choose the wrong order."], "caution": "The crystal's structure or ground state is in some doubt; see the notes after the results.", "values": {"anisotropy_constant_MJ_per_m3": 0.019, "anisotropy_energy_meV_per_magnetic_atom": 0.0081, "easy_axis": "[0.50 1 0.11]", "hard_axis": "[0.50 1 −0.30]", "direction_is_clear_of_the_k_point_error": true, "orbital_moments_μB": {"spins along [0.50 1 0.11]": {"V": -0.004}, "spins along a": {"V": -0.004}}}, "structure": {"cell": {"a": 3.185, "c": 15.158}, "sites": [["Ag", "1a", 0, 0, 0], ["Pd", "1b", 0, 0, 0.5], ["V", "2d", "1/3", "2/3", 0.2538], ["S", "2c", 0, 0, 0.1586], ["S", "2c", 0, 0, 0.3493]], "relaxed_in": "r²SCAN", "starting_structure": "a calculated one from the Open Quantum Materials Database"}, "ground_state": {"method": "r²SCAN", "program": "dft", "energy_above_hull_meV_per_atom": 78, "magnetic_order": "antiferromagnetic", "kind_of_order_is_decided_in_this_method": false}, "notes_on_the_results": {"notes": ["In the calculated order, spins are opposed in 2/3 of the V–V pairs at 3.19 Å. The real crystal's pattern can be another.", "Spin–orbit coupling is added to the collinear state by second variation. In r²SCAN the spin moments within atomic spheres are V ±0.56 μB.", "The easiest direction is [0.50 1 0.11]. Spins along a cost 0.0081 meV per magnetic atom more, and along [0.50 1 −0.30], the hardest, 0.0361. The barrier between the first two is K = 0.0195 MJ/m³, to within about 0.0064 from the k-points and how they are summed. The order has less symmetry than the crystal, and this is for the domain whose spins are reversed by the shortest step along [110] and kept by that along a.", "In meV per magnetic atom, the energy along a less that along [0.50 1 0.11] is made of +0.0074 from spin–orbit coupling in second variation with smearing, +0.0031 from removing the smearing and −0.0023 from the dipolar fields between the atoms (without a sample's shape). Half the change in each element's spin–orbit energy is Ag −0.0008, Pd +0.0100, V +0.0020, S −0.0039. That splits what two elements cause together equally between them, and would add up to the first part if second order were exact.", "Orbital moments are means over a site's atoms, projected on orthogonalised (Löwdin) atomic orbitals, in second variation, and positive where parallel to the atom's spin.", "The dipolar part is summed over the spin density of the run without spin–orbit coupling. It leaves out each atom's field on itself, taking an atom to be all the points that lie nearest to it. With touching spheres as the atoms, it would be −0.0022 meV per magnetic atom, in place of −0.0023.", "In its projected form, r²SCAN sees the spin density only along the direction that is being tested, so a tilt of the spins away from that direction has no exchange field.", "The finest k-mesh has 1,152 points. The directions' energies are summed on it by tetrahedra, which have no smearing but converge more slowly with the k-mesh. The density, the spin and orbital moments and the elements' shares have a Gaussian smearing of 0.1 eV. The PAW data and the cutoff, of 462 eV, are the defaults of the DFT code.", "The remaining notes are on the crystal's structure and ground state.", "The magnetic order is undecided, since the lowest states are too close to rank with confidence.", "In its magnetic order, a distortion shifts atoms by up to 0.02 Å, which is averaged out in the structure that is given."]}, "run_times": {"this_property": ["r²SCAN single point (16 atoms, 144 k-points, spin-polarised): 25 s on 8 vCPUs (Intel Xeon).", "NumPy and SciPy, dipolar sum over the spin density: 6 s on 8 vCPUs (Intel Xeon).", "r²SCAN single point with force-theorem magnetic anisotropy, continued from the converged state (16 atoms, 144 k-points, 1,152-point k-mesh for the non-self-consistent bands, spin-polarised): 2.9 min on 8 vCPUs (Intel Xeon).", "Together these used 28 vCPU-minutes."]}}